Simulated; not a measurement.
{"material": "A free film of polar orthorhombic (Pca2₁) HfO2 with (010) faces, 4 layers of cations thick, at its crystal's own lattice, with 2 × (O replaced by 2 F) on each face of the cell", "series": ["A free film of polar orthorhombic (Pca2₁) HfO2 with (010) faces, 4 layers of cations thick, at its crystal's own lattice, with both faces ended alike. What changes is the ending.", "A free film of polar orthorhombic (Pca2₁) HfO2 with (010) faces, at its crystal's own lattice, with 2 × (O replaced by 2 F) on each face of the cell. What changes is the thickness.", "A free film of HfO2 with faces that come from the fluorite cube's {100}, 4 layers of cations thick, at its crystal's own lattice, with 2 × (O replaced by 2 F) on each face of the cell. What changes is the phase and its face.", "A free film of a compound in the phase polar orthorhombic (Pca2₁) with (010) faces, 4 layers of cations thick, at its crystal's own lattice, with 2 × (O replaced by 2 F) on each face of the cell. What changes is the compound."], "method": "Plane-wave PAW DFT in VASP 6.6.1, with static nuclei and a 600 eV cutoff, on a neutral periodic film of Hf8O12F8 with 14 Å of vacuum and a dipole correction. It was cut from the crystal's r²SCAN+rVV10 structure (indexed on a cell of 5.225, 5.015 and 5.038 Å at 90.0°, 90.0° and 90.0°), with a face of 5.038 × 5.225 Å at 90.0°. Energies are on a 2×2 k-mesh that is shifted off Γ. Levels are on a 2×2 one with Γ, which can miss a band's edge, and so are HSE06's energies, as differences from r²SCAN+rVV10's. One-shot HSE06 is HSE06's energy and levels on r²SCAN+rVV10's orbitals, without self-consistency. There is no vibrational energy, substrate or electrode. The learned potential PET-MAD, with an electrostatic term of ours, relaxed 692 arrangements of a face on 2 cuts of the crystal, with the inside held, and then 41 whole films. It also relaxed 21 starts made from the forms that like films take at another thickness or strain, in a smaller cell or in a like compound. With steps from PET-MAD, r²SCAN+rVV10 relaxed 6 structures, and this is the lowest that keeps the phase. The others ended +0.00, +0.00, +0.00, +1.29 and +1.56 eV from it. No larger cell was searched, and no other phase unless this film or a like one fell into it. Every atom was free, with no symmetry. The other functionals' values are single points on that structure and on its crystal's. By our own marks, a film keeps its phase if at most a twentieth of its middle layers' bonds break, as few are new, and as vectors they lie within 0.35 Å of the crystal's on average. A bond that moves by over 1.2 Å counts as broken.", "known_errors": ["We have no measured energy for this sort of ending.", "The crystals' ionisation energies in HSE06, one-shot or self-consistent, against 9 from photoemission on oxides and GaN: 7% off on average (our mark is 10%), and 3 are too large in size; the changes between them are 71% off (mark 50%), and 24 of 27 go the right way. This missed our marks.", "A search with twice the effort, from another seed, found a lower form, by over 0.02 J/m², in 3 of 34 films with an ending or moved ions that keep their phase. The largest gain was 0.09 J/m², or 8% of their mean surface energy.", "The records give the forms so found, but a film with no such start may have missed as much.", "In PBEsol, Quantum ESPRESSO's energies for each area differ from VASP's by 1.1% on average, in 82 of our bare films.", "On average over the 348 of our bare HfO2 films that had both, one-shot HSE06 differs from self-consistent HSE06 by 0.3% in the energy for each area, +0.05 eV (+0.6%) in the ionisation energy and +0.13 eV (+2.5%) in the gap.", "Another code, our DFT code, with its own PAW files, puts the polar, antipolar and tetragonal crystals' r²SCAN+rVV10 energies over the monoclinic's within 2.1 meV per cation of VASP's, and within 3.5%."], "doubts": ["Some of these results are doubtful; see the notes after them."], "thickness_at_the_crystal's_density_nm": 1.0, "r²SCAN+rVV10_phase": "Of the 40 bonds that its middle has as cut, it has broken 0, and it has made 0 new. As vectors they lie 0.04 Å from the crystal's. The coordination there is 6.8. So it keeps its phase.", "energies": {"about": "The film's energy over that of its crystal and the gases, for the area of its two faces, so it's their mean. The cell takes up 8 HF and gives off 4 H2O, as free molecules at 0 K.", "surface_energy_J_per_m2": {"r²SCAN+rVV10": -1.324, "r²SCAN": -1.474, "PBEsol": -1.219, "LDA": -1.379, "one-shot HSE06": -1.315, "HSE06": -1.318}, "the_compound's_usual_phase": "monoclinic (P2₁/c)", "the_film's_energy_over_that_phase's_crystal_and_the_gases_meV_per_cation": {"r²SCAN+rVV10": -498.9, "r²SCAN": -543.9, "PBEsol": -440.7, "LDA": -517.7, "one-shot HSE06": -468.3, "HSE06": -468.8}, "its_own_crystal's_part_of_that_meV_per_cation": {"r²SCAN+rVV10": 44.8, "r²SCAN": 61.7, "PBEsol": 60.0, "LDA": 48.6, "one-shot HSE06": 71.9, "HSE06": 72.4}, "coverage": "7.60 × (O replaced by 2 F) per nm²", "energy_of_the_change_from_the_bare_film_eV": {"for": "each (O replaced by 2 F)", "r²SCAN+rVV10": -2.987, "r²SCAN": -2.907, "PBEsol": -2.563, "LDA": -2.871, "one-shot HSE06": -2.655, "HSE06": -2.653, "methods_agree_on_the_sign": "yes"}}, "r²SCAN+rVV10_stress": {"about": "The film's stress beyond its crystal's, as the mean of its two faces. It's positive where a face would shrink, and x is along the cell's first axis.", "surface_stress_N_per_m": {"xx": 1.11, "yy": 0.21, "xy": 0.0}}, "r²SCAN+rVV10_polarisation": {"cations'_mean_shift_against_the_anions_along_x_y_and_the_normal_A": {"in_the_crystal": [-0.287, 0.0, 0.0], "in_the_film's_middle": [-0.272, 0.0, 0.0]}, "about_that_shift": "The film's is the crystal's, plus the mean change in each middle cation's offset from the centre of the 8 anions that are its nearest in the unstrained crystal.", "that_shift_in_the_middle_along_the_crystal's_as_percent_of_it": 95}, "levels_eV": {"the_top's_vacuum_over_the_bottom's": {"r²SCAN+rVV10": 0.0, "r²SCAN": 0.0, "PBEsol": 0.0, "LDA": 0.0, "HSE06": 0.0}, "about_the_edges": "Against the vacuum beside each face. The film's own edges are its last filled and first empty levels, wherever in the film they lie. The crystal's edges are those of the bulk, placed by the mean potential at the middle layers' cations, so they leave out surface states and confinement.", "the_film's_own_edges": {"r²SCAN+rVV10": {"top": {"ionisation_energy": 8.07, "electron_affinity": 2.92}, "bottom": {"ionisation_energy": 8.07, "electron_affinity": 2.92}, "gap": 5.15}, "one-shot HSE06": {"top": {"ionisation_energy": 8.84, "electron_affinity": 2.39}, "bottom": {"ionisation_energy": 8.84, "electron_affinity": 2.39}, "gap": 6.45}, "HSE06": {"top": {"ionisation_energy": 8.9, "electron_affinity": 2.54}, "bottom": {"ionisation_energy": 8.9, "electron_affinity": 2.54}, "gap": 6.36}}, "the_crystal's_edges": {"r²SCAN+rVV10": {"top": {"ionisation_energy": 8.12, "electron_affinity": 3.11}, "bottom": {"ionisation_energy": 8.12, "electron_affinity": 3.11}, "gap": 5.01}, "one-shot HSE06": {"top": {"ionisation_energy": 8.88, "electron_affinity": 2.6}, "bottom": {"ionisation_energy": 8.88, "electron_affinity": 2.6}, "gap": 6.27}, "HSE06": {"top": {"ionisation_energy": 8.94, "electron_affinity": 2.75}, "bottom": {"ionisation_energy": 8.94, "electron_affinity": 2.75}, "gap": 6.18}}, "change_in_the_crystal's_ionisation_energy_from_the_bare_film_as_the_faces'_mean": {"r²SCAN+rVV10": 0.27, "one-shot HSE06": 0.28, "HSE06": 0.34, "methods_agree_on_the_sign": "yes"}}, "r²SCAN+rVV10_structure": {"about": "Coordinations are Hoppe's effective ones, with their weighted bond lengths. An anion's charge is Bader's, with its hydrogens'. A face's anions are those down to 1.2 Å under its outer layer of cations.", "space_group_within_0.05_A": "Pca2_1", "its_cut_leaves_two_like_faces": true, "the_crystal": {"coordination": 6.8, "bond_A": 2.131, "bader_charge_e": 2.66, "anions": ["4 O on 3 cations at 2.10 Å, -1.32 e", "4 O on 4 cations at 2.17 Å, -1.34 e"]}, "layers_of_cations_from_the_top": {"coordination": [6.9, 6.8, 6.8, 6.9], "bond_A": [2.091, 2.134, 2.134, 2.091], "bader_charge_e": [2.77, 2.67, 2.67, 2.77]}, "spacings_between_them_A": [2.681, 2.346, 2.681], "their_changes_from_the_crystal's_percent": [-0.2, 0.7, -0.2], "each_face's_anions_and_any_foreign_ones_inside": {"top": ["4 F on 2 cations at 2.10 Å, -0.73 e", "2 O on 3 cations at 2.09 Å, -1.31 e"], "bottom": ["4 F on 2 cations at 2.10 Å, -0.73 e", "2 O on 3 cations at 2.09 Å, -1.31 e"]}, "cell_A": [[5.038, 0.0, 0.0], [0.0, 5.225, 0.0], [0.0, 0.0, 24.1]], "fractional_positions": {"F": "0.9550 0.2008 0.7099; 0.4550 0.2997 0.7099; 0.0094 0.7294 0.6923; 0.5094 0.7710 0.6923; 0.5093 0.2709 0.3077; 0.0093 0.2294 0.3077; 0.4550 0.7996 0.2901; 0.9549 0.7007 0.2901", "Hf": "0.7421 0.4659 0.6599; 0.2421 0.0346 0.6599; 0.2456 0.5310 0.5487; 0.7456 0.9695 0.5487; 0.7456 0.4694 0.4513; 0.2456 0.0310 0.4513; 0.7421 0.9658 0.3401; 0.2420 0.5346 0.3401", "O": "0.5960 0.1387 0.6181; 0.0960 0.3617 0.6181; 0.1104 0.8691 0.5892; 0.6104 0.6313 0.5892; 0.4960 0.2679 0.5078; 0.9960 0.2325 0.5078; 0.9960 0.7325 0.4922; 0.4960 0.7679 0.4922; 0.6103 0.1313 0.4108; 0.1103 0.3690 0.4108; 0.0959 0.8617 0.3819; 0.5960 0.6386 0.3819"}}, "notes_on_the_results": {"doubts": ["It lies on another cut of the crystal than the one that breaks the fewest bonds, on which it ended higher or left its phase. Like films may lie on either cut, and a difference between them can be mainly due to that.", "The bare film that its change counts from lies on another cut of the crystal, so that change includes rearranging the film from one cut to the other.", "The bare film that its change counts from is only metastable, 0.41 J/m² over one that has left the phase, in r²SCAN+rVV10."]}, "run_times": ["a crystal's r²SCAN+rVV10 relaxation in VASP, with steps from PET-MAD (12 atoms): 430 s on 8 vCPUs (AMD EPYC).", "a search of the faces with the learned potential PET-MAD, 7 runs (24 to 28 atoms): 59 to 330 s each on 16 vCPUs (AMD EPYC, Intel Xeon).", "a film's r²SCAN+rVV10 relaxation in VASP, with steps from PET-MAD, 13 runs (24 to 28 atoms): 194 to 2,201 s each on 16 vCPUs (AMD EPYC, Intel Xeon).", "relaxations with the learned potential PET-MAD, 11 runs (24 to 28 atoms): 18 to 165 s each on 8 vCPUs (AMD EPYC, Intel Xeon).", "a film's single points in VASP, in r²SCAN+rVV10, r²SCAN, PBEsol and the LDA, with Bader's charges by critic2, 2 runs (24 to 28 atoms): 167 to 271 s each on 16 vCPUs (AMD EPYC).", "a film's one-shot HSE06 single point in VASP, after one in r²SCAN+rVV10, 2 runs (24 to 28 atoms): 112 to 139 s each on 16 vCPUs (AMD EPYC).", "a film's HSE06 single point in VASP, after one in r²SCAN+rVV10, 2 runs (24 to 28 atoms): 750 to 2,045 s each on 16 vCPUs (AMD EPYC, Intel Xeon).", "a crystal's single points in VASP, in r²SCAN+rVV10, r²SCAN, PBEsol and the LDA, with Bader's charges by critic2, 2 runs (12 atoms): 212 to 257 s each on 8 vCPUs (AMD EPYC).", "a crystal's one-shot HSE06 single point in VASP, after one in r²SCAN+rVV10, 3 runs (12 atoms): 124 to 157 s each on 8 vCPUs (AMD EPYC).", "a crystal's HSE06 single point in VASP, after one in r²SCAN+rVV10 (12 atoms): 361 s on 16 vCPUs (AMD EPYC).", "a crystal's HSE06 single point in VASP, after one in r²SCAN+rVV10, 2 runs (12 atoms): 583 to 599 s each on 32 vCPUs (AMD EPYC).", "a crystal's r²SCAN+rVV10 relaxation in VASP, with steps from PET-MAD (12 atoms): 473 s on 16 vCPUs (AMD EPYC).", "a crystal's single points in VASP, in r²SCAN+rVV10, r²SCAN, PBEsol and the LDA, with Bader's charges by critic2 (12 atoms): 176 s on 16 vCPUs (AMD EPYC).", "a molecule's r²SCAN+rVV10 relaxation in VASP, and its single points in the other functionals, 2 runs (2 to 3 atoms): 457 to 496 s each on 16 vCPUs (AMD EPYC)."]}